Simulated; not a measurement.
{"formula": "MgBe2S3", "space_group": "Cc", "property": "point defect", "of": {"defect": "F on S's site", "site": ["S", "4a", 0.3538, 0.3978, 0.0944]}, "method": {"name": "HSE06 supercell at one k-point, with the atoms held where r²SCAN left them after a search in PBEsol, and corrected for its size", "program": "VASP 6.6.1, with our DFT code for the band gap and the permittivities, and pydefect 0.10.1 for the correction", "known_error": "Twenty donors' levels were 0.13 eV from measured ones on average, but the eight deeper than 0.1 eV were 0.3 off and the worst 1.2."}, "notes": ["Only the nearest neighbours are listed, so longer bonds may be left out.", "The remaining notes are on the crystal's structure and ground state.", "The gap in r²SCAN is typically 20 to 30% too narrow, by our tests."], "caution": "Some of these results are doubtful; see the notes after them.", "structure": {"cell": {"a": 6.264, "b": 10.977, "c": 6.203, "beta": 108.31}, "sites": [["Mg", "4a", 0, 0.0883, 0], ["Be", "4a", 0.0028, 0.4168, 0.994], ["Be", "4a", 0.4956, 0.243, 0.9931], ["S", "4a", 0.3538, 0.3978, 0.0944], ["S", "4a", 0.3583, 0.2302, 0.627], ["S", "4a", 0.4072, 0.0803, 0.1303]], "relaxed_in": "r²SCAN", "starting_structure": "a calculated one from the Alexandria database"}, "values": {"host_band_gap_eV": 4.12, "stable_charges": [1, 0, -1], "transition_levels": [{"charges": "+1/0", "above_valence_band_eV": 3.44, "below_conduction_band_eV": 0.68}, {"charges": "0/-1", "above_valence_band_eV": 3.67, "below_conduction_band_eV": 0.44}]}, "ground_state": {"method": "r²SCAN", "program": "our DFT code", "energy_above_hull_meV_per_atom": 66, "magnetic_order": "none"}, "notes_on_the_results": {"notes": ["Charges from +1 to −1 were calculated, in a supercell of 48 atoms whose images lie 9.5 Å apart. There, at one mean-value k-point, away from Γ, VASP relaxed 13 defect structures with PBEsol, and then, with r²SCAN, the best at each charge that the defect held. A relaxation stops, often at its first step in the second functional, once it is predicted to gain under 4 meV more in the first or 8 meV in the second, and that gain is counted. One that runs out of steps may have up to 50 meV left. The size correction (after Kumagai and Oba) uses a static permittivity of 7.2 to 7.5 by axis. Of three sites it is on the one that is lowest at a charge of +1, by 0.04 and 0.14 eV in PBEsol. Its other charges were started only there, and on another site its levels may differ.", "VASP then ran HSE06 on four of the defect's structures and on the perfect cell, with the atoms held. Those are the states that were stable in r²SCAN or might become so, and the hybrid hasn't tested any other charge. The valence-band top is the perfect cell's highest level, moved by r²SCAN's step from its k-point to the true top, and the gap of 4.1 eV is HSE06's by our DFT code.", "As the Fermi level rises through the gap, the defect's charge goes from +1 to 0, then −1. (+1/0) lies 3.44 eV above the valence-band top and 0.68 eV below the conduction-band bottom. (0/−1) lies 3.67 eV above the valence-band top and 0.44 eV below the conduction-band bottom.", "Counting from the valence-band top, the study from r²SCAN's energies, in the same gap, has (+1/0) at 3.18 eV; (0/−1) unsettled at 4.07 eV. That study's energy at a charge of 0 isn't plain r²SCAN's, whose self-interaction tends to spread a carrier. The trapped electron's energy is taken from its orbital, as calculated in the same structure without that carrier. Not all of that study's levels are settled.", "At a charge of +1, it has 2 Mg at 2.01 Å and 1 Be at 2.03 Å, where S had 2 Be at 2.10 Å and 2 Mg at 2.40 to 2.43 Å (of which 1 Be is now 3.16 Å away), and lies 0.6 Å off the site. At a charge of 0, with one unpaired electron and 48% of the atoms' spin on one Be, it has 1 Be at 1.65 Å and 2 Mg at 2.05 to 2.08 Å, where S had 2 Be at 2.10 Å and 2 Mg at 2.40 to 2.43 Å (of which 1 Be is now 3.09 Å away), and lies 0.9 Å off the site. At a charge of −1, it has 1 Be at 1.54 Å and 2 Mg at 2.05 to 2.23 Å, where S had 2 Be at 2.10 Å and 2 Mg at 2.40 to 2.43 Å (of which 1 Be is now 2.98 Å away), and lies 1.0 Å off the site.", "With self-interaction taken out, the study in r²SCAN traps an electron 0.94 eV from the conduction-band bottom, at a charge of 0. Methods can differ by half an eV or more on such a carrier, even on one structure.", "The charge 0 is stable by only 0.11 eV, which is within this method's error, so it may not be stable at all. HSE06 often makes so wide a gap too narrow, by a few tenths of an eV or, in the widest, by over 2 eV, so levels may lie further from one edge or both than is given, and one just inside the true gap may be missed."]}, "run_times": {"this_property": ["Our DFT code, r²SCAN single point (12 atoms, 60 k-points): 6 s on 4 vCPUs (AMD EPYC).", "Our DFT code, HSE06 single point with band energies (12 atoms, 3×3×3 k-mesh, bands at 2 k-points): 29 s on 16 vCPUs (AMD EPYC).", "Our DFT code, r²SCAN single point with band energies (12 atoms, 108 k-points, bands at 4 k-points): 7 s on 16 vCPUs (Intel Xeon).", "Our DFT code, r²SCAN DFPT Γ-point phonons, permittivity and Born charges with their ground state (12 atoms, 60 k-points, further k-points of its own for the field's response): 31 s on 16 vCPUs (Intel Xeon).", "pydefect, finite-size charge corrections, 20 runs: 2 to 3 s each on 4 vCPUs, summing to 41 s.", "Its runs, timed or not, include those on the perfect crystal, and the semilocal search for the defect's structures."]}}